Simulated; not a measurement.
{"formula": "PdAu3In3Sn3", "space_group": "P3m1", "property": "Bader charges", "method": {"name": "r²SCAN, with Bader's analysis of the density", "program": "our DFT code", "known_error": "In our tests on over 100 crystals, our DFT code's and VASP's mean charges of an element differed by 0.01 e in the median, and by about 0.3 e at most, in perchlorates, where our DFT code's match a calculation with all the electrons."}, "notes": ["Sites are numbered by element in the order of the structure's list, and are given only where an element's atoms differ by 0.05 e or more.", "A Bader charge is not an oxidation state: in a salt it's usually smaller, and in an alloy it also counts how the atoms share the space.", "Our own script averages the atoms' charges, and gives any maximum of the density on a bond between two like atoms of a non-metal or metalloid to those atoms.", "Electrons between the atoms, as in an electride, count as an atom's unless the density has a maximum there.", "The values leave out spin–orbit coupling."], "values": {"mean_charges_e": {"Pd": -0.73, "Au": -0.91, "In": 0.6, "Sn": 0.55}, "charges_of_unlike_sites_e": {"Au1": -0.92, "Au2": -0.94, "Au3": -0.87, "In1": 0.61, "In2": 0.63, "In3": 0.57, "Sn1": 0.5, "Sn2": 0.52, "Sn3": 0.64}, "mean_basin_volumes_Å3": {"Pd": 20.8, "Au": 25.1, "In": 21.3, "Sn": 23.1}}, "structure": {"cell": {"a": 4.46, "c": 13.313}, "sites": [["Pd", "1a", 0, 0, 0], ["Au", "1a", 0, 0, 0.2068], ["Au", "1b", "1/3", "2/3", 0.4998], ["Au", "1b", "1/3", "2/3", 0.7132], ["In", "1a", 0, 0, 0.421], ["In", "1b", "1/3", "2/3", 0.283], ["In", "1b", "1/3", "2/3", 0.9332], ["Sn", "1a", 0, 0, 0.7954], ["Sn", "1c", "2/3", "1/3", 0.0941], ["Sn", "1c", "2/3", "1/3", 0.603]], "relaxed_in": "r²SCAN", "starting_structure": "a calculated one, made by putting other elements into a structure from the Materials Project or the Crystallography Open Database and relaxing it with the learned potential PET-OMat"}, "ground_state": {"method": "r²SCAN", "program": "our DFT code", "energy_above_hull_meV_per_atom": 17, "magnetic_order": "none"}, "run_times": {"this_property": ["Our DFT code, r²SCAN single point with Bader charges (10 atoms, 484 k-points): 44 s on 4 vCPUs (AMD EPYC)."]}}